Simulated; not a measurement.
{"formula": "NbMnSi", "space_group": "Pnma", "property": "orbital make-up of the electronic states", "method": {"name": "r²SCAN, with Löwdin's projections of the states", "program": "our DFT code", "known_error": "In our tests on 61 crystals, our DFT code and VASP agreed within 0.05 eV on a centre and 1 point on a share nine times in ten, but another choice of orbitals often changes a share by 10 to 60% of itself, and typically moves a centre by 0.1 eV, or by 0.3 for an early metal's d and 0.7 for a metal's p."}, "notes": ["Our DFT code projects the states on free atoms' orbitals, made orthogonal by Löwdin's method, and our own script averages over energy, so counts and shares are approximate.", "A shell's centre is the mean energy of the middle 80% of its filled states, over all its element's atoms, and its marks are the means around their 10% and 90% points. Its count includes its share of the bonds, so a formally empty shell has one too.", "Energies are from the Fermi level, and states are counted down to −12 eV, or −17 for Nb 4d and Si 3p. A shell may have gaps between its marks, so its centre is a mean and needn't be a level. Weight in a distant band can pull a mark far out, and the centre too.", "Densities of states are of both spins, and are converged to about 5%, except beside narrow peaks and in dips. Those at the Fermi level are averaged over about 0.1 eV, so beside a steep edge they take in its tail.", "The rest of the states lies in shells that aren't named, such as most elements' outer s, or in no orbital, as between the atoms. Most metals' empty p shells aren't projected on, so their neighbours' counts and shares take in part of that weight.", "The remaining notes are on the crystal's structure and ground state.", "r²SCAN can give a metal moments that are too large, or that the real one lacks, and can choose the wrong order."], "values": {"filled_shells": {"Nb 4d": {"electrons_per_atom": 4.4, "centre_eV": -2.64, "lower_mark_eV": -6.2, "upper_mark_eV": -0.7}, "Mn 3d": {"electrons_per_atom": 5.9, "centre_eV": -2.29, "lower_mark_eV": -4.4, "upper_mark_eV": -0.7}, "Si 3p": {"electrons_per_atom": 3.0, "centre_eV": -3.79, "lower_mark_eV": -5.7, "upper_mark_eV": -1.7}}, "states_at_the_fermi_level_per_eV_per_atom": 0.3, "mean_states_per_eV_per_atom_in_ranges_from_the_fermi_level": {"−1.5 to 0 eV": 0.74, "−0.3 to 0 eV": 0.32, "0 to 0.3 eV": 0.37, "0 to 1.5 eV": 0.64}, "shares_at_the_fermi_level_percent": {"Mn 3d": 48, "Nb 4d": 41, "Si 3p": 6, "the rest": 6}, "states_at_the_fermi_level_per_eV_per_atom_of_its_element": {"Nb 4d": 0.36, "Mn 3d": 0.42, "Si 3p": 0.052}}, "structure": {"cell": {"a": 6.351, "b": 3.545, "c": 7.521}, "sites": [["Nb", "4c", 0.0356, 0.25, 0.1737], ["Mn", "4c", 0.137, 0.25, 0.5619], ["Si", "4c", 0.2629, 0.25, 0.8703]], "relaxed_in": "r²SCAN", "starting_structure": "a calculated one from the Open Quantum Materials Database"}, "ground_state": {"method": "r²SCAN", "program": "our DFT code", "energy_above_hull_meV_per_atom": 0, "magnetic_order": "ferromagnetic"}, "notes_on_the_results": {"notes": ["Within 1.5 eV of the Fermi level the density of states, per eV and atom and averaged over about 0.1 eV, is highest (0.97) at −0.75 eV. Within 1.5 eV of the Fermi level it is lowest (0.30) at the Fermi level."]}, "run_times": {"this_property": ["Our DFT code, r²SCAN single point with density of states (12 atoms, 300 k-points, 1,881-point k-mesh for the density of states, spin-polarised): 68 s on 16 vCPUs (AMD EPYC)."]}}